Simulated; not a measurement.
{"formula": "Al5C3N", "space_group": "P6_3/mmc", "property": "large polarons", "method": {"name": "r²SCAN, by Fröhlich's model and Feynman's solution of it, from the band masses, the Born charges and the vibrations at Γ", "program": "dft", "known_error": "In our tests on six simple semiconductors and halides, the electrons' coupling lay within 20% of the value that follows from measurements in five (listed by Devreese, arXiv:cond-mat/0004497) and was half of it in CuCl (whose measured phonon we took from memory), and holes, edges of d or f bands and compounds of Pb, Bi or Po weren't tested."}, "notes": ["Masses are in electron masses, at the polar phonons' energy from each band edge, and α is the Fröhlich coupling. The model leaves out short-range forces, which can trap a carrier whatever its α.", "The remaining notes are on the crystal's structure and ground state.", "A measured crystal that otherwise matches it is reported with a distortion to a lower symmetry, which the calculated one lacks.", "The gap in r²SCAN is typically 20 to 30% too narrow, by our tests."], "values": {"electron_frohlich_coupling": 0.771, "electron_polaron_binding_meV": 65, "electron_polaron_mass_m_e": 0.44, "hole_frohlich_coupling": null, "hole_polaron_binding_meV": null, "hole_polaron_mass_m_e": null, "mean_longitudinal_polar_phonon_meV": 83}, "structure": {"cell": {"a": 3.328, "c": 20.804}, "sites": [["Al", "2c", "1/3", "2/3", 0.25], ["Al", "4e", 0, 0, 0.1541], ["Al", "4f", "1/3", "2/3", 0.0479], ["C", "2a", 0, 0, 0], ["C", "4f", "1/3", "2/3", 0.1401], ["N", "2b", 0, 0, 0.25]], "relaxed_in": "r²SCAN", "starting_structure": "a measured one from the Crystallography Open Database"}, "ground_state": {"method": "r²SCAN", "program": "dft", "energy_above_hull_meV_per_atom": 46, "magnetic_order": "none"}, "notes_on_the_results": {"notes": ["ε∞ is 6.51 and ε₀ is 17.4, and 1/ε∞ − 1/ε₀, as a mean over directions, is 0.0942. The longitudinal polar modes that screen most lie between 35 and 111 meV. One mean stands for them only roughly.", "Electrons, at M: the conductivity mass is 0.38, and α uses ⟨√m⟩² = 0.39. Summed over the polar modes, α is 0.77, and with a mean phonon of 83 meV the length √(ħ/2mω) is 10.9 Å. The polaron is bound by 64.8 meV, and its mass is 0.44. By direction and band, the masses run from about 0.21 to 0.63 or more, so one mass stands for them only roughly.", "Holes, at Γ: the conductivity mass is 1.9, and α uses ⟨√m⟩² = 2.0, over 2 bands. Summed over the polar modes, α is 1.78, and with a mean phonon of 83 meV the length √(ħ/2mω) is 4.7 Å. That is only a few atomic spacings, so the model's values are rough. The polaron is bound by 151 meV, and its mass is 2.8. The bands' mixing, which is left out, would make the polaron heavier. By direction and band, the masses run from about 0.50 to 5.5 or more, so one mass stands for them only roughly. None of these numbers for the holes counts as a value, since in some directions their band turns back short of the energy at which its mass is fitted, so that the fitted masses jump from one direction to the next.", "Each band within 0.12 eV of an edge is calculated out to 0.4 Å⁻¹ from it, and interpolated smoothly between the calculated directions. The conductivity mass is from the carriers' mean squared speed in those bands, by Boltzmann's weights. Their kT is set to two fifths of the phonons' energy, so that a parabolic band's current would be carried at that energy.", "For the coupling and the range of masses, a band is taken as a parabola in each direction, which understates α and the polaron's mass where it flattens further out. Where it doesn't reach the phonons' energy, the parabola is fitted where it comes nearest to that, and is rough. In the coupling, a split-off band counts by its Boltzmann factor at 300 K, or is left out if it's over 0.04 eV away and flat in some direction. A polaron's mass is the conductivity mass times the factor that Feynman's whole solution gives for the ellipsoid that best fits its band.", "The remaining notes are on the crystal's structure and ground state.", "The crystal's relaxation began in space group P6_3mc with 18 atoms in the primitive cell, and ended within 0.03 Å of the higher symmetry of space group P6_3/mmc."]}, "run_times": {"this_property": ["r²SCAN DFPT Γ-point phonons, permittivity and Born charges with their ground state (18 atoms, 128 k-points, 128-point k-mesh for the field's response in a reduced basis): 82 s on 16 vCPUs (AMD EPYC).", "r²SCAN single point with band energies, 2 runs (18 atoms, 98 k-points): 4 s (bands at 49 k-points) and 4 s (bands at 42 k-points) on 4 vCPUs (AMD EPYC).", "Together these used 22 vCPU-minutes."]}}